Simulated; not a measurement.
{"formula": "TaMnIr2", "space_group": "I4/mmm", "property": "Mössbauer parameters", "of": {"nucleus": "193Ir"}, "method": {"name": "r²SCAN", "program": "dft", "known_error": "These runs use the DFT code's usual PAW data, as the ground state did."}, "notes": ["The hyperfine field rests on the calculated magnetic order, leaves out its orbital and dipolar parts, which can be as large, and isn't given as a value. It has hardly been tested at this nucleus, and may be several times off.", "Spin–orbit coupling is left out, which can move the gradients at and beside Ta and Ir. In our tests it moved some heavy elements' by next to nothing, and Bi's in Bi₂Se₃ by over half.", "The gradients are those of the magnetic state, whose order, uneven filling of the orbitals or slight distortion can give a site a gradient or an asymmetry that the structure's symmetry forbids.", "The remaining notes are on the crystal's structure and ground state.", "r²SCAN can give a metal moments that are too large, or that the real one lacks, and can choose the wrong order."], "structure": {"cell": {"a": 4.111, "c": 7.132}, "sites": [["Ta", "2a", 0, 0, 0], ["Mn", "2b", 0, 0, 0.5], ["Ir", "4d", 0, 0.5, 0.25]], "relaxed_in": "r²SCAN", "starting_structure": "a calculated one from the Alexandria database"}, "values": {"sites": {"Ir": {"isomer_shift_mm_per_s": 0.77, "quadrupole_splitting_mm_per_s": 1.13, "Vzz_1e21_V_per_m2": 7.33, "asymmetry": 0.1, "Vzz_axis": "along c", "contact_hyperfine_field_T": null}}}, "ground_state": {"method": "r²SCAN", "program": "dft", "energy_above_hull_meV_per_atom": 0, "magnetic_order": "antiferromagnetic"}, "notes_on_the_results": {"notes": ["The parameters are for atoms at rest. Velocities are for the γ ray of 73 keV. The splitting has the sign of eQVzz, for the ground level's tabulated quadrupole moment Q of +751 mb (Stone, IAEA, INDC(NDS)-0833, 2021).", "At Ir the calculation gives a contact hyperfine field of zero.", "By Löwdin's projections in the DFT code, Ir's d orbitals hold 8.03 electrons, and dxy + dx²−y² − (dxz + dyz)/2 − dz² is −0.08, with z along the axis of Vzz. These counts move charge from anions to cations, so they compare only between sites with like neighbours, and to about 0.03 electron. A positive imbalance makes Vzz more positive, but uneven p orbitals, which aren't counted, often outweigh it.", "The isomer shift is against Ir metal, from the density at the nucleus by a straight line that is fitted to the measured shifts of 7 sites. So few sites make the known error itself unsure, and five of them are complex ions, which we calculated in salts of our own choice."]}, "run_times": {"this_property": ["r²SCAN single point with electric field gradients (16 atoms, 864 k-points, spin-polarised): 56 s on 16 vCPUs (Intel Xeon).", "r²SCAN single point with electric field gradients on a coarser k-mesh as a check (16 atoms, 392 k-points, spin-polarised): 3.2 min on 4 vCPUs (Intel Xeon).", "r²SCAN single point (16 atoms, 864 k-points, spin-polarised): 89 s on 16 vCPUs (Intel Xeon).", "Together these used 51 vCPU-minutes."]}}